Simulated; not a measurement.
{"formula": "RaCuFeCmO5", "space_group": "P4mm", "property": "band gap", "method": {"name": "HSE06, without phonons or spin–orbit coupling", "program": "dft", "known_error": "We have no test on such magnets, and in our tests on four magnetic dioxides of actinides HSE06 missed the measured gap by 0.3 eV on average."}, "notes": ["Whether the gap is direct is judged in the zone of the magnetic cell, which is twice as large as the crystal's primitive cell and folds its bands.", "HSE06 can hold up moments and open a false gap in a compound that is really a metal, as many with one d electron or a mixed valence are.", "HSE06 with spin–orbit coupling isn't set up here for magnets.", "Spin–orbit coupling, which is left out, may change this gap.", "The remaining notes are on the crystal's structure and ground state.", "Nearly all the compounds of Cm and Ra from which the hull is built are copies of like elements' compounds, so a missing competing phase is likelier than usual.", "r²SCAN+U can choose the wrong magnetic order, or give one to a crystal that really has none."], "values": {"band_gap_eV": 2.23, "gap_type": "indirect", "least_direct_gap_eV": 2.84, "band_gap_with_spin_orbit_eV": null, "sizes_of_the_largest_moments_within_atomic_spheres_μB": {"Cm": 6.52, "Fe": 3.75, "Cu": 0.68, "O": 0.24}}, "structure": {"cell": {"a": 3.927, "c": 7.951}, "sites": [["Ra", "1a", 0, 0, 0], ["Cu", "1b", 0.5, 0.5, 0.2637], ["Fe", "1b", 0.5, 0.5, 0.72], ["Cm", "1a", 0, 0, 0.4749], ["O", "1b", 0.5, 0.5, 0.952], ["O", "2c", 0.5, 0, 0.2844], ["O", "2c", 0.5, 0, 0.6585]], "relaxed_in": "r²SCAN+U (U = 2.5 eV on Fe)", "starting_structure": "a guess, made by putting other elements into another crystal's structure, with its cell estimated from like compounds, by learned potentials and a fit to DFT's volumes"}, "ground_state": {"method": "r²SCAN+U", "program": "dft", "energy_above_hull_meV_per_atom": 0, "band_gap_eV": 0.15, "band_gap_with_spin_orbit_eV": 0.0, "magnetic_order": "antiferromagnetic"}, "run_times": {"this_property": ["HSE06 single point with band energies, 2 runs (18 atoms, 32 k-points, spin-polarised): 6.0 min (bands at 3 k-points) and 7.0 min (bands at 5 k-points) on 32 vCPUs (Intel Xeon)."]}}